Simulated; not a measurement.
{"formula": "Sn(PF6)F", "space_group": "P1", "property": "Pockels effect", "method": {"name": "r²SCAN perturbation theory for χ⁽²⁾, the Raman tensors and the Born charges, and r²SCAN+rVV10 finite displacements for the vibrations at Γ, in a clamped cell at 0 K and at low optical frequency", "program": "The DFT code, with our own scripts for combining those by Veithen, Gonze and Ghosez's formula", "known_error": "In our tests on ten bulk crystals with gaps over 1.5 eV in r²SCAN, a main entry was typically 16% from the measured one and 0.6 to 1.3 times it, but three or four times off against films of AlN and GaN, and other entries were rougher."}, "notes": ["r is in Voigt's notation, with x along a, y along b and z normal to both. Symmetry gives the entries that aren't listed, and all change sign in the inverted crystal.", "Each largest value is over all polarisations of the light and directions of the field. The field's sense, which isn't given, is the one that makes r positive, and its parts' signs follow that.", "A field E changes the refractive index n by −n³rE/2.", "The electrons' and the ions' parts are given for the six largest entries only.", "Where a cation has a lone pair, as Pb, Bi and Sn can, r²SCAN can greatly overstate the polar distortion, as it did in PbTiO₃ and Sn₂P₂S₆.", "The values leave out spin–orbit coupling.", "The remaining notes are on the crystal's structure and ground state.", "The gap of a halide in r²SCAN+rVV10 is typically 25 to 35% too narrow, by our tests."], "values": {"largest_r_pm_per_V": 6.21, "largest_n3r_pm_per_V": 24.9, "largest_n3r_over_the_permittivity_along_the_field_pm_per_V": 1.79, "of_the_largest_r": {"light_polarised": "at θ = 86° from z and φ = −176° from x", "field": "at θ = 80° from z and φ = −178° from x", "electrons_part_pm_per_V": 0.24, "ions_part_pm_per_V": 5.98, "clamped_permittivity_along_the_field": 13.9, "vibrations_that_give_most": [{"frequency_cm-1": 54, "part_pm_per_V": 1.76, "kinetic_energy": "47% on F and 45% on Sn"}, {"frequency_cm-1": 254, "part_pm_per_V": 1.72, "kinetic_energy": "70% on F and 30% on Sn"}]}, "r_pm_per_V": {"r11": -6.04, "r31": 3.87, "r13": 1.1, "r53": 0.89, "r51": 0.88, "r33": -0.83, "r63": 0.7, "r22": -0.66, "r23": 0.56, "r41": 0.54, "r42": 0.44, "r62": 0.36, "r21": -0.29, "r12": -0.22, "r61": -0.22, "r32": 0.2, "r43": -0.17, "r52": 0.06}, "electrons_parts_pm_per_V": {"r11": -0.21, "r31": 0.08, "r13": 0.06, "r53": 0.08, "r51": 0.06, "r33": -0.13}, "ions_parts_pm_per_V": {"r11": -5.82, "r31": 3.78, "r13": 1.04, "r53": 0.81, "r51": 0.82, "r33": -0.69}, "refractive_indices_for_light_polarised": {"at θ = 49° from z and φ = 72° from x": 1.575, "at θ = 61° from z and φ = −47° from x": 1.583, "at θ = 55° from z and φ = −160° from x": 1.592}}, "structure": {"cell": {"a": 4.697, "b": 6.998, "c": 7.218, "alpha": 105.32, "beta": 103.42, "gamma": 90.5}, "sites": [["Sn", "1a", 0, 0, 0], ["Sn", "1a", 0.3491, 0.6933, 0.597], ["P", "1a", 0.5954, 0.5394, 0.0864], ["P", "1a", 0.887, 0.158, 0.5167], ["F", "1a", 0.0279, 0.9495, 0.4279], ["F", "1a", 0.0847, 0.1621, 0.7375], ["F", "1a", 0.1533, 0.2774, 0.4795], ["F", "1a", 0.3365, 0.4197, 0.1269], ["F", "1a", 0.3923, 0.5331, 0.8649], ["F", "1a", 0.4656, 0.7466, 0.1751], ["F", "1a", 0.5396, 0.9243, 0.868], ["F", "1a", 0.627, 0.0338, 0.5547], ["F", "1a", 0.6955, 0.1438, 0.2962], ["F", "1a", 0.7233, 0.3342, 0.9894], ["F", "1a", 0.7583, 0.3624, 0.6064], ["F", "1a", 0.8007, 0.5497, 0.301], ["F", "1a", 0.8573, 0.6612, 0.0399], ["F", "1a", 0.986, 0.7701, 0.7274]], "relaxed_in": "r²SCAN+rVV10", "starting_structure": "a guess, made by putting other elements into another crystal's structure, and relaxing or resizing it with learned potentials"}, "ground_state": {"method": "r²SCAN+rVV10", "program": "dft", "energy_above_hull_meV_per_atom": 0, "magnetic_order": "none"}, "notes_on_the_results": {"notes": ["The electrons' response keeps r²SCAN's own gap, which is about 5.6 eV on its k-mesh, though a mesh can miss the band edges. The cell is clamped, as above its acoustic resonances, so the part that a piezoelectric strain adds is left out.", "The product n³r is largest for about the same light and field as r.", "The ratio of n³r to the clamped permittivity along the field is largest for about the same light and field as r."]}, "run_times": {"this_property": ["r²SCAN DFPT Raman tensors and χ⁽²⁾ with their ground state (18 atoms, 36 k-points, further k-points of its own for the field's response): 53 s on 16 vCPUs (AMD EPYC).", "r²SCAN+rVV10 finite-difference Γ-point phonons with their ground state (18 atoms, 45 k-points): 4.7 min on 16 vCPUs (AMD EPYC).", "r²SCAN DFPT permittivity and Born charges with their ground state (18 atoms, 45 k-points, further k-points of its own for the field's response): 22 s on 16 vCPUs (AMD EPYC).", "Together these used 95 vCPU-minutes."]}}